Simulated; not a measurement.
{"step": "CH2NCHCH* → CHCHN* + CH2*", "face": "Ni₂Al₃(10-11)", "about": "Part of a network of reactions for the thermal atomic layer deposition of Ni2Al3 on itself. The slab was cut from the crystal at rev-vdW-DF2's lattice (a = 4.023, c = 4.895 Å), and is 8.5 Å thick, with its lowest 56% of atoms held and Al outermost. In rev-vdW-DF2 it had the lowest surface energy of 27 endings of 9 low-index faces that aren't polar, each in its smallest cell, at chemical potentials midway between those of the film's equilibria with its two neighbouring solids. In rev-vdW-DF2's tests of this slab with Cl, CO and an adatom, a finer k-mesh than the energies' moved an energy of adsorption by up to 0.01 eV (0.9%), a wider cell (where the site was the same) by 0.01 eV (0.9%), and more held layers by 0.04 eV (2.9%), where the percentages are of those energies' mean size.", "method": "Plane-wave PAW DFT in our DFT code. rev-vdW-DF2 made the structures and vibrations, from starts that learned potentials proposed, and r²SCAN+rVV10, optB88-vdW and RPBE are single points on those structures. optB88-vdW is close kin to rev-vdW-DF2, so their agreement shows little, and RPBE has no dispersion, so it binds large fragments too weakly. A star marks what is adsorbed. Each fragment is alone in its cell on a clean face, where a film that grows is crowded and rough. Energies are electronic, with no zero-point energy unless they say so. The slab is Al60Ni30, with its lowest 50 atoms held, in a cell of 1.21 nm² by 25 Å, with a dipole correction. Its k-mesh is 2×2 shifted for structures and 3×3 for energies, which are extrapolated from a Gaussian smearing of 0.2 eV. Each energy had a search for lower electronic states. rev-vdW-DF2's also tested for a magnet, and the other methods have spin only where it found one. Wavenumbers are with the slab held still, so by the reduced mass the stretch of a bond to one of its atoms is too low, by up to about half where that atom is much the lighter. Reactants and products are each at their lowest found, and apart, from runs that aren't among those timed here. Atoms count as bonded within 1.22 times the sum of their covalent radii plus 0.1 Å, and hollows of different stacking aren't told apart.", "search": "The learned potential PET-MAD began 18 scans and 40 guesses with the bonds half made, and refined the lowest, which it also tried at 24 other places. Another learned potential climbed from 32 copies of the lowest tops. DFT tried 2 of the lowest paths, and a lower one may exist. Moves between sites and conformers are taken to be faster than the step. One calculator jumped between all these structures, which is the likely cause of any warning on its trajectory's energy.", "known_errors": ["Against 15 barriers of small molecules on Ru, Rh, Ir and NiAl, derived from measurements (three are those of functionals that match molecular beams, one of them RPBE), the mean absolute error was 0.41 eV (46% of the mean size) in rev-vdW-DF2, 0.50 (55%) in r²SCAN+rVV10, 0.35 (39%) in optB88-vdW and 0.16 (18%) in RPBE. On average rev-vdW-DF2 put the 7 from the gas 0.56 eV (77%) too low, the 5 splittings on the surface 0.29 eV (31%) too low and the 3 recombinations 0.28 eV (22%) too high. In rev-vdW-DF2, 29 differences between them of over 0.2 eV (0.87 on average) were 58% off, and 86% had the right sign. So rev-vdW-DF2 missed our pass mark (0.2 eV and 25%, with differences under 50% off and 85% right in sign). RPBE met it. Trends between faces are barely tested. No measured case had a halogen, a precursor or a large ligand, or was on Mo or a silicide.", "A random 162 steps were searched again on PET-MAD alone, about three times as hard and from another seed. In rev-vdW-DF2 its top was over 0.1 eV lower (about 14% of a typical barrier) in 24, and that much higher in 11. Only 10 of the lower ones were converged saddles that lead to the products, and those were at most 0.5 eV lower.", "As a test of the program alone, VASP made r²SCAN+rVV10 single points on the same structures for 1099 steps of smaller fragments without spin. Its barriers differed from our DFT code's by a mean 0.004 eV (0.6% of their mean size), and by at most 0.03."], "outcome": "The top is a saddle that was converged on DFT's forces, with a negative curvature along its mode. DFT relaxations from its two sides gave the structures before and after it. Those could stop at 0.05 eV/Å, so either may be a shelf and no true minimum.", "top_above_the_reactants_eV": {"rev-vdW-DF2": 1.16, "r²SCAN+rVV10": 1.12, "optB88-vdW": 1.13, "RPBE": 1.28, "range": "0.16 eV, 14% of their mean size (0.04 eV without RPBE)"}, "reaction_energy_eV": {"rev-vdW-DF2": -0.79, "r²SCAN+rVV10": -0.99, "optB88-vdW": -0.86, "RPBE": -0.8, "range": "0.20 eV, 23% of their mean size (0.20 eV without RPBE)", "signs": "agree"}, "rates": {"about": "By transition-state theory, at kT/h over the highest in free energy of the top and the two sides, with no tunnelling, diffusion or count of equivalent paths. Where two fragments meet, a constant is per site, and is to be multiplied by both coverages. The adsorbate's atoms vibrate harmonically on a rigid slab, with imaginary modes and those under 50 cm⁻¹ raised to that, which understates the entropy of what is loosely bound.", "°C": [200, 300, 400], "forward": {"rev-vdW-DF2_zero_point_change_to_the_top_eV": -0.13, "rev-vdW-DF2_prefactor_over_the_top_at_300_°C_per_s": "2.3e+13", "log10_rate_constant_per_s": {"rev-vdW-DF2": [2.2, 4.3, 5.7], "r²SCAN+rVV10": [2.7, 4.6, 6.0], "optB88-vdW": [2.6, 4.5, 5.9], "RPBE": [0.9, 3.2, 4.8], "range": [1.8, 1.4, 1.2], "range_without_RPBE": [0.5, 0.3, 0.3]}}, "backward": {"rev-vdW-DF2_zero_point_change_to_the_top_eV": -0.04, "rev-vdW-DF2_prefactor_over_the_top_at_300_°C_per_s": "1.3e+13", "log10_rate_constant_per_s": {"rev-vdW-DF2": [-7.3, -3.7, -1.2], "r²SCAN+rVV10": [-9.0, -5.1, -2.3], "optB88-vdW": [-7.8, -4.1, -1.5], "RPBE": [-8.7, -4.8, -2.1], "range": [1.7, 1.4, 1.1], "range_without_RPBE": [1.7, 1.4, 1.1]}}}, "in_rev-vdW-DF2": {"apart": {"CH2NCHCH*": "C to 2 Al; N to 1 Al; C to 1 Al", "CH2*": "C to 2 Al", "CHCHN*": "C to 2 Al; N to 2 Al"}, "along_the_path": {"before": {"eV_against_the_top_on_the_structures_mesh": -0.81, "parting_N5–C6_Å": 1.52, "bonded": "C to 2 Al; N to 2 Al; C to 1 Al"}, "top": {"eV_against_the_top_on_the_structures_mesh": 0.0, "parting_N5–C6_Å": 2.11, "bonded": "C to 2 Al (×2); N to 2 Al"}, "after": {"eV_against_the_top_on_the_structures_mesh": -1.37, "parting_N5–C6_Å": 3.1, "bonded": "C to 2 Al (×2); N to 2 Al"}}, "at_the_top": {"bonds_to_the_slab_Å": {"C1–Al(s)": [2.03, 2.19], "N5–Al(s)": [1.93, 1.97], "C6–Al(s)": [2.04, 2.37]}, "own_bonds_Å": {"C1–H2": 1.1, "C1–C3": 1.39, "C3–H4": 1.1, "C3–N5": 1.36, "C6–H7": 1.1, "C6–H8": 1.1}, "bader_charge_e": -2.88, "bader_charges_e": {"C1": -1.06, "H2": 0.02, "C3": 0.42, "H4": 0.04, "N5": -1.57, "C6": -0.77, "H7": 0.01, "H8": 0.04}, "work_function_eV": {"clean": 3.87, "with_it": 3.62}, "largest_move_of_a_slab_atom_Å": 0.34, "wavenumbers_cm-1": "404i 159 173 190 258 317 375 406 452 505 662 755 773 890 907 1027 1193 1258 1313 1374 2938 2952 2980 3021", "structure_Å": "C1 0.00 0.00 1.66; H2 -0.82 -0.09 2.39; C3 1.18 0.55 2.16; H4 1.24 0.95 3.18; N5 2.29 0.68 1.38; C6 3.74 2.14 1.83; H7 3.11 2.80 2.45; H8 4.26 1.41 2.47; Al(s) -0.69 1.33 0.07; Al(s) 0.03 -1.28 0.09; Al(s) 2.88 -0.61 0.02; Al(s) 2.23 2.04 0.01; Al(s) 4.83 2.77 0.22"}}, "run_times": ["a search for a fragment's poses with the learned potential PET-MAD (98 atoms): 591 s on 16 vCPUs (AMD EPYC).", "a search for a step's saddles with the learned potential PET-MAD (98 atoms): 918 s on 16 vCPUs (AMD EPYC).", "rev-vdW-DF2 search for a saddle and its ends in our DFT code, with the learned potential PET-MAD choosing the steps (98 atoms): 710 s on 16 vCPUs (Intel Xeon).", "rev-vdW-DF2 relaxation of a slab in our DFT code (90 atoms): 31 s on 16 vCPUs (AMD EPYC).", "rev-vdW-DF2 single point on a slab in our DFT code, with a search for lower electronic states, 3 runs (90 to 98 atoms): 43 to 650 s each on 16 vCPUs (Intel Xeon).", "r²SCAN+rVV10 single point on a slab in our DFT code, with a search for lower electronic states, 2 runs (90 to 98 atoms): 135 to 149 s each on 16 vCPUs (AMD EPYC).", "optB88-vdW single point on a slab in our DFT code, with a search for lower electronic states, 2 runs (90 to 98 atoms): 32 to 135 s each on 16 vCPUs (AMD EPYC, Intel Xeon).", "RPBE single point on a slab in our DFT code, with a search for lower electronic states, 2 runs (90 to 98 atoms): 32 to 42 s each on 16 vCPUs (AMD EPYC).", "searches for saddles and their ends with a learned potential, and not DFT (98 atoms): 12 s on one shared H100.", "rev-vdW-DF2 force constants of an adsorbate by finite differences in our DFT code, 2 runs (98 atoms): 342 to 1,638 s each on 16 vCPUs (AMD EPYC, Intel Xeon)."]}